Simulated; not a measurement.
{"formula": "C6H6Br2Cl2CuN4", "space_group": "P2_1/c", "property": "effective masses", "method": {"name": "r²SCAN+rVV10 without spin–orbit coupling or phonons, as the bare bands' conductivity masses, averaged over each edge's carriers at 300 K", "program": "The DFT code and BoltzTraP2 26.3.1"}, "notes": ["A carrier's mass is the harmonic mean over directions.", "The distance to the next band is the least at one k-point, among the states within 0.1 eV of the edge.", "A density-of-states mass is that of one band with both spins which would hold as many carriers.", "The moments are held in their order, which a real crystal may have lost at 300 K. Another order, even of nearly the same energy, can halve or double a heavy mass.", "Values are capped at 50 mₑ. A heavier mass is only rough, and the interpolation's noise can make it far too light.", "Coordinates of k are in the reciprocal axes of the conventional cell.", "The remaining notes are on the crystal's structure and ground state.", "Another structure of this formula may hold other molecules, as an isomer does, and then isn't a form of the same compound.", "r²SCAN binds monovalent Cu in halides too weakly against divalent Cu and the metal, by 0.3 to 0.5 eV for each Cu atom in our tests against measurement. So it makes the real CuCl, CuBr and CuI unstable, and halides with less Cu too stable.", "Without a U, the gap in r²SCAN+rVV10 of a compound with moments on an open d shell can be several times too narrow.", "r²SCAN+rVV10 can choose the wrong magnetic order, or give one to a crystal that really has none."], "caution": "Some of these results are doubtful; see the notes after them.", "structure": {"cell": {"a": 3.742, "b": 14.991, "c": 9.765, "beta": 93.71}, "sites": [["Cu", "2a", 0, 0, 0], ["C", "4e", 0.0318, 0.1959, 0.7064], ["C", "4e", 0.145, 0.6325, 0.8754], ["C", "4e", 0.1774, 0.5568, 0.7939], ["N", "4e", 0.0279, 0.573, 0.6685], ["N", "4e", 0.096, 0.1571, 0.8292], ["H", "4e", 0.1146, 0.2366, 0.186], ["H", "4e", 0.234, 0.18, 0.9155], ["H", "4e", 0.3006, 0.4935, 0.8186], ["Br", "4e", 0.3076, 0.6439, 0.0596], ["Cl", "4e", 0.4259, 0.0997, 0.1003]], "relaxed_in": "r²SCAN+rVV10", "starting_structure": "a measured one from the Crystallography Open Database"}, "values": {"electron_mass_mₑ": 6.6, "electron_masses_by_direction_mₑ": {"at 7° from [101]": 3.0, "at 25° from a": 11, "along b": 36}, "electron_density_of_states_mass_mₑ": 5.3, "effective_density_of_conduction_states_at_300_K_per_cm3": 3e+20, "conduction_bottom_at": "zone-boundary point k = (0.5, 0, −0.5)", "distance_to_the_next_conduction_band_of_its_spin_eV": 0.0, "distance_to_the_conduction_bottom_of_the_other_spin_eV": 2.76, "hole_mass_mₑ": 3.3, "hole_masses_by_direction_mₑ": {"along a": 1.1, "normal to the ab plane": "over 50", "along b": "over 50"}, "hole_density_of_states_mass_mₑ": 4.1, "effective_density_of_valence_states_at_300_K_per_cm3": 2e+20, "valence_top_at": "Γ", "distance_to_the_next_valence_band_of_its_spin_eV": 0.0, "distance_to_the_valence_top_of_the_other_spin_eV": 0.18}, "ground_state": {"method": "r²SCAN+rVV10", "program": "dft", "energy_above_hull_meV_per_atom": 289, "magnetic_order": "ferromagnetic", "kind_of_order_is_decided_in_this_method": false}, "notes_on_the_results": {"notes": ["Two bands of one spin meet at the conduction bottom, to within 5 meV.", "Holes, whose edge lies at Γ: 1.11 mₑ along a, 91 normal to the ab plane and 99 along b, with a harmonic mean of 3.27. Their density-of-states mass, that of one band with both spins which would hold as many carriers as all their valleys do, is 4.05 mₑ. At the edge's own wavevector, the next band of its spin lies 0.02 eV lower. Among the states within 0.1 eV of the edge, that vertical distance falls to zero. The other spin's edge lies about 0.18 eV lower.", "The gap of these bands, 1.29 eV, is well under HSE06's, 2.99, but HSE06 can overstate the gaps of such compounds, so either may be the nearer.", "The remaining notes are on the crystal's structure and ground state.", "Its volume ends 5% smaller than in the measured structure from which it began. The calculation leaves out thermal and zero-point expansion.", "Another structure of this formula, in space group C2/c, lies 57 meV per atom below the crystal.", "The magnetic order is undecided, since the lowest states are too close to rank with confidence.", "The gap depends on the order: in r²SCAN+rVV10 and on the same k-points, another state, with opposed spins and no net moment, has a gap that is 0.15 eV wider."], "on_the_method": {"known_error": "We have no test on magnets or on bands as narrow as its electrons' and holes', whose masses depend strongly on the functional, and whose real carriers often hop as small polarons."}}, "run_times": {"this_property": ["r²SCAN+rVV10 single point with band energies, 6 runs (42 atoms, 80 k-points, spin-polarised): from 26 s (bands at 1 k-point) to 2.9 min (bands at 320 k-points) on 16 vCPUs (AMD EPYC), summing to 10 min.", "BoltzTraP2, band interpolation and Boltzmann transport (42 atoms, 16 bands, 486 irreducible k-points): 5 s on 4 vCPUs (AMD EPYC).", "Together these used 2.8 vCPU-hours."]}}